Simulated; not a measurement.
{"formula": "La2CuIrO6", "space_group": "P-1", "property": "Mössbauer parameters", "of": {"nucleus": "193Ir"}, "method": {"name": "r²SCAN", "program": "dft", "known_error": "These runs use the DFT code's usual PAW data, as the ground state did."}, "notes": ["The hyperfine field rests on the calculated magnetic order, leaves out its orbital and dipolar parts, which can be as large, and isn't given as a value. It has hardly been tested at this nucleus, and may be several times off.", "Spin–orbit coupling is left out, which can move the gradients at and beside Ir. In our tests it moved some heavy elements' by next to nothing, and Bi's in Bi₂Se₃ by over half.", "The gradients are those of the magnetic state, whose order, uneven filling of the orbitals or slight distortion can give a site a gradient or an asymmetry that the structure's symmetry forbids.", "The gradient at Ir depends on how its open d shell is filled, which spin–orbit coupling, left out here, can change. In our tests on four salts of Fe with nearly degenerate d orbitals, the splittings were mostly 1.6 to 3 times too large.", "The remaining notes are on the crystal's structure and ground state.", "The magnetic orders were compared without spin–orbit coupling, which is strong on Ir, and can change which is lowest.", "r²SCAN+U can choose the wrong magnetic order, or give one to a crystal that really has none.", "With a U, an order of the d orbitals can distort a crystal far more than it really does."], "caution": "The crystal's structure or ground state is in some doubt; see the notes after the results.", "structure": {"cell": {"a": 5.557, "b": 5.998, "c": 7.626, "alpha": 89.84, "beta": 89.57, "gamma": 86.04}, "sites": [["La", "2i", 0.0123, 0.5665, 0.25], ["La", "2i", 0.4774, 0.0633, 0.2495], ["Cu", "1a", 0, 0, 0], ["Cu", "1h", 0.5, 0.5, 0.5], ["Ir", "1b", 0, 0, 0.5], ["Ir", "1e", 0.5, 0.5, 0], ["O", "2i", 0.0924, 0.0271, 0.75], ["O", "2i", 0.1749, 0.2835, 0.4505], ["O", "2i", 0.216, 0.3147, 0.0421], ["O", "2i", 0.3022, 0.8042, 0.4531], ["O", "2i", 0.3095, 0.7996, 0.0466], ["O", "2i", 0.4092, 0.5339, 0.7491]], "relaxed_in": "r²SCAN+U (U = 3 eV on Cu)", "starting_structure": "a calculated one from the Materials Project"}, "values": {"sites": {"Ir1": {"isomer_shift_mm_per_s": -0.94, "quadrupole_splitting_mm_per_s": -3.78, "Vzz_1e21_V_per_m2": -23.9, "asymmetry": 0.37, "Vzz_axis": "at 83° to its shortest bond (to O)", "contact_hyperfine_field_T": null}, "Ir2": {"isomer_shift_mm_per_s": -0.95, "quadrupole_splitting_mm_per_s": -3.71, "Vzz_1e21_V_per_m2": -23.8, "asymmetry": 0.24, "Vzz_axis": "at 88° to its shortest bond (to O)", "contact_hyperfine_field_T": null}}, "mean_isomer_shift_mm_per_s": -0.94}, "ground_state": {"method": "r²SCAN+U", "program": "dft", "energy_above_hull_meV_per_atom": 22, "magnetic_order": "ferromagnetic"}, "notes_on_the_results": {"notes": ["The parameters are for atoms at rest. Velocities are for the γ ray of 73 keV. They are calculated without the U, on the structure and in the magnetic order that r²SCAN+U gave. The splitting has the sign of eQVzz, for the ground level's tabulated quadrupole moment Q of +751 mb (Stone, IAEA, INDC(NDS)-0833, 2021). A site's number counts its element's sites in the structure's order.", "At Ir1 the calculation gives a contact hyperfine field of −30.4 T, counted as positive along the crystal's net spin moment.", "At Ir2 the calculation gives a contact hyperfine field of −27.8 T, counted as positive along the crystal's net spin moment.", "By Löwdin's projections in the DFT code, Ir1's d orbitals hold 7.01 electrons, and dxy + dx²−y² − (dxz + dyz)/2 − dz² is −0.40, with z along the axis of Vzz; Ir2's d orbitals hold 7.01 electrons, and dxy + dx²−y² − (dxz + dyz)/2 − dz² is −0.43, with z along the axis of Vzz. These counts move charge from anions to cations, so they compare only between sites with like neighbours, and to about 0.03 electron. A positive imbalance makes Vzz more positive, but uneven p orbitals, which aren't counted, often outweigh it.", "The isomer shift is against Ir metal, from the density at the nucleus by a straight line that is fitted to the measured shifts of 7 sites. So few sites make the known error itself unsure, and five of them are complex ions, which we calculated in salts of our own choice.", "The remaining notes are on the crystal's structure and ground state.", "The crystal's relaxation began in space group P2_1/c with 20 atoms in the primitive cell, and didn't keep that symmetry.", "The electrons with a U may settle in several states, and this is the lowest that a search found in this cell.", "The crystal comes out as a metal with its U, which suits insulators: a U favours moments, and an order of charges or orbitals that would open a gap can be missed.", "We don't give the band gap with spin–orbit coupling, which is in doubt."]}, "run_times": {"this_property": ["r²SCAN single point with electric field gradients (40 atoms, 210 k-points, spin-polarised): 3.4 min on 16 vCPUs (Intel Xeon).", "r²SCAN single point with electric field gradients on a coarser k-mesh as a check (40 atoms, 108 k-points, spin-polarised): 1.8 min on 16 vCPUs (Intel Xeon).", "r²SCAN single point, 3 runs (40 atoms, spin-polarised): from 90 s (3×3×3 k-mesh) to 8.1 min (192 k-points) on 16 vCPUs, summing to 14 min.", "Together these used 5.0 vCPU-hours."]}}